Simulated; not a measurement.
{"formula": "Li6OsO6", "space_group": "R-3", "property": "orbital make-up of the electronic states", "method": {"name": "r²SCAN, with Löwdin's projections of the states", "program": "our DFT code", "known_error": "In our tests on 61 crystals, our DFT code and VASP agreed within 0.05 eV on a centre and 1 point on a share nine times in ten, but another choice of orbitals often changes a share by 10 to 60% of itself, and typically moves a centre by 0.1 eV, or by 0.3 for an early metal's d and 0.7 for a metal's p."}, "notes": ["Our DFT code projects the states on free atoms' orbitals, made orthogonal by Löwdin's method, and our own script averages over energy, so counts and shares are approximate.", "A shell's centre is the mean energy of the middle 80% of its filled states, over all its element's atoms, and its marks are the means around their 10% and 90% points. Its count includes its share of the bonds, so a formally empty shell has one too.", "What a shell has below the lowest energy that is counted, as in the 2s bands of N, O and F, is left out, so its count can be short.", "Energies are from the valence-band top, and states are counted down to −12 eV. A shell may have gaps between its marks, so its centre is a mean and needn't be a level. Weight in a distant band can pull a mark far out, and the centre too.", "The shares of the highest filled and the lowest empty state are means over any states that are degenerate with them. Those within 0.3 eV can differ, since a flatter band nearby can outweigh that state.", "The rest of the states lies in shells that aren't named, such as most elements' outer s, or in no orbital, as between the atoms. Most metals' empty p shells aren't projected on, so their neighbours' counts and shares take in part of that weight.", "These states are calculated without spin–orbit coupling, which would split Os 5d.", "The remaining notes are on the crystal's structure and ground state.", "The magnetic orders were compared without spin–orbit coupling, which is strong on Os, and can change which is lowest.", "r²SCAN can choose the wrong magnetic order, or give one to a crystal that really has none."], "caution": "The crystal's structure or ground state is in some doubt; see the notes after the results.", "structure": {"cell": {"a": 7.77, "c": 6.907}, "sites": [["Li", "18f", 0.0352, 0.2644, 0.6751], ["Os", "3a", 0, 0, 0], ["O", "18f", 0.0563, 0.2245, 0.1624]], "relaxed_in": "r²SCAN", "starting_structure": "a calculated one, made by putting other elements into a structure from the Materials Project or the Crystallography Open Database and relaxing it with the learned potential PET-OMat"}, "values": {"filled_shells": {"Os 5d": {"electrons_per_atom": 5.1, "centre_eV": -5.39, "lower_mark_eV": -6.8, "upper_mark_eV": -0.1}, "O 2p": {"electrons_per_atom": 5.1, "centre_eV": -3.47, "lower_mark_eV": -6.3, "upper_mark_eV": -1.8}}, "shares_within_0.3_eV_of_the_valence_band_top_percent": {"O 2p": 49, "Os 5d": 46, "the rest": 5}, "shares_within_0.3_eV_of_the_conduction_band_bottom_percent": {"O 2p": 48, "Os 5d": 47, "the rest": 4}, "shares_of_the_highest_filled_state_percent": {"O 2p": 53, "Os 5d": 44, "the rest": 4}, "shares_of_the_lowest_empty_state_percent": {"Os 5d": 49, "O 2p": 46, "the rest": 5}}, "ground_state": {"method": "r²SCAN", "program": "our DFT code", "energy_above_hull_meV_per_atom": 0, "magnetic_order": "antiferromagnetic"}, "notes_on_the_results": {"notes": ["The remaining notes are on the crystal's structure and ground state.", "In its magnetic order, a distortion strains the crystal by up to 1.3% and shifts atoms by up to 0.05 Å, which is averaged out in the structure that is given.", "Without a U, the gap in r²SCAN of a compound with moments on an open d shell can be several times too narrow."]}, "run_times": {"this_property": ["Our DFT code, r²SCAN single point with density of states (26 atoms, 108 k-points, 864-point k-mesh for the density of states, spin-polarised): 4.5 min on 16 vCPUs (Intel Xeon)."]}}